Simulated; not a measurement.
{"series": "Guests in place of Si at the Σ3 (111)[1-10] symmetric tilt boundary of Si (diamond)", "what_changes": "the guest or its charge", "about": "These values are gathered from the members' own records, and the series may have further members that aren't given here. A pair of members is compared in the methods that have both. The methods disagree on it if two put it in opposite orders, each by more than any stated margin, and it's otherwise too close to tell if one is within that margin. Signs are counted likewise. A percentage is null where the mean size is within the margin. Agreement between methods doesn't show that they're right.", "quantities": [{"quantity": "segregation energy, in eV: the guest's lowest form at the boundary less its lowest in the bulk, so negative where it's bound", "methods_and_checks": ["r²SCAN relaxations, from a learned potential's search, with the other methods as single points on those structures, scaled to their own lattices. They're at 0 K, with one guest in a small periodic cell. DD-PBE0 is the dielectric-dependent hybrid, with 8.5% of exact exchange, from r²SCAN's ε∞ of the crystal. A guest is kept to its named sort of site, in the bulk too, though it may prefer another. In our tests on 11 cases in semiconductors, twice the area moved the lowest segregation energy by 0.02 eV on average (5% of the mean size, and at most 0.15 eV). Harder searches on other potentials found a form over 0.05 eV lower, in the bulk or at the boundary, in none of 20 random cases. Too few measurements could be compared to pass or fail our segregation energies in semiconductors. The mean error of r²SCAN was 0.62 eV for 3 enthalpies in polycrystalline Si (52% of their size, with all of ours too weakly bound). The median of three of our higher-energy boundaries stood for a polycrystal."], "members": [{"member": "B in place of Si, at charge -1", "r²SCAN": 0.02, "HSE06": 0.01, "DD-PBE0": 0.01, "PBEsol": 0.01}, {"member": "B in place of Si, at charge 0", "note": "In r²SCAN, in the perfect crystal, an electron or hole lies mostly in the host's states and not at the guest, so the energy depends on the cell's size and k-points. In r²SCAN, HSE06, DD-PBE0 and PBEsol, in a grain's middle and at the boundary, an electron or hole lies mostly in the host's states and not at the guest, so the energy depends on the cell's size and k-points. In DD-PBE0, in a grain's middle and at the boundary, the program questioned a state or an energy (uneven_filling).", "r²SCAN": 0.0, "HSE06": -0.01, "DD-PBE0": 0.0, "PBEsol": 0.0}, {"member": "C in place of Si, at charge 0", "r²SCAN": 0.16, "HSE06": 0.17, "DD-PBE0": 0.16, "PBEsol": 0.17}, {"member": "As in place of Si, at charge 0", "note": "In r²SCAN, in the perfect crystal, an electron or hole lies mostly in the host's states and not at the guest, so the energy depends on the cell's size and k-points. In r²SCAN, HSE06, DD-PBE0 and PBEsol, in a grain's middle, an electron or hole lies mostly in the host's states and not at the guest, so the energy depends on the cell's size and k-points. In r²SCAN, HSE06 and PBEsol, at the boundary, an electron or hole lies mostly in the host's states and not at the guest, so the energy depends on the cell's size and k-points. In DD-PBE0, in a grain's middle, the program questioned a state or an energy (uneven_filling).", "r²SCAN": -0.04, "HSE06": -0.04, "DD-PBE0": -0.05, "PBEsol": -0.03}, {"member": "As in place of Si, at charge +1", "r²SCAN": -0.02, "HSE06": -0.01, "DD-PBE0": -0.02, "PBEsol": -0.02}], "agreement": {"margin": 0.05, "all methods": {"on_each_member's_sign": {"agree": 1, "disagree": 0, "too_close_to_tell": 4}, "on_each_pair's_order": {"agree": 4, "disagree": 0, "too_close_to_tell": 6}}, "HSE06 against r²SCAN": {"on_each_member's_sign": {"agree": 1, "disagree": 0, "too_close_to_tell": 4}, "on_each_pair's_order": {"agree": 4, "disagree": 0, "too_close_to_tell": 6}, "mean_difference": 0.0, "mean_absolute_difference_as_percent_of_the_mean_size": null, "mean_absolute_difference_in_changes_between_members_as_percent_of_their_mean_size": 13.6}, "DD-PBE0 against r²SCAN": {"on_each_member's_sign": {"agree": 1, "disagree": 0, "too_close_to_tell": 4}, "on_each_pair's_order": {"agree": 5, "disagree": 0, "too_close_to_tell": 5}, "mean_difference": -0.004, "mean_absolute_difference_as_percent_of_the_mean_size": null, "mean_absolute_difference_in_changes_between_members_as_percent_of_their_mean_size": 6.8}, "PBEsol against r²SCAN": {"on_each_member's_sign": {"agree": 1, "disagree": 0, "too_close_to_tell": 4}, "on_each_pair's_order": {"agree": 4, "disagree": 0, "too_close_to_tell": 6}, "mean_difference": 0.002, "mean_absolute_difference_as_percent_of_the_mean_size": null, "mean_absolute_difference_in_changes_between_members_as_percent_of_their_mean_size": 11.4}}}]}